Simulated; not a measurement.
{"formula": "CsErVBr6", "space_group": "P312", "property": "band gap", "method": {"name": "HSE06, without phonons or spin–orbit coupling", "program": "our DFT code", "known_error": "In our tests on 44 magnetic insulators of 3d metals, HSE06 missed the measured gap, mostly an edge of absorption, by 0.7 eV on average, and was usually too wide."}, "notes": ["The least direct gap is taken within one spin.", "HSE06's band edges were sought on its k-mesh, at points where the ground state's bands lie at or near their edges, and where its own levels pointed to a narrower gap. So a place that symmetry doesn't fix is usually taken from those bands, and is only rough.", "Real 4f levels can lie within the gap, and absorb light below it.", "Excitations within a partly filled d shell can absorb light far below this gap.", "Coordinates of k are in the reciprocal axes of the conventional cell.", "The remaining notes are on the crystal's structure and ground state.", "Er is calculated as trivalent, with its 4f electrons held in the core, so their moment and levels are left out. Its PAW file is pslibrary's, regenerated with an added f projector that was set by agreement with VASP.", "r²SCAN+U+rVV10 can choose the wrong magnetic order, or give one to a crystal that really has none."], "caution": "The crystal's structure or ground state is in some doubt; see the notes after the results.", "values": {"band_gap_eV": 4.18, "gap_type": "between opposite spins", "valence_top_at": "M", "conduction_bottom_at": "M", "least_direct_gap_eV": 4.25, "least_direct_gap_at": "near k = (0.25, 0.23, 0.38)", "sizes_of_the_largest_moments_within_atomic_spheres_μB": {"V": 2.6}}, "structure": {"cell": {"a": 6.909, "c": 8.206}, "sites": [["Cs", "1a", 0, 0, 0], ["Er", "1d", "1/3", "2/3", 0.5], ["V", "1f", "2/3", "1/3", 0.5], ["Br", "6l", 0.3666, 0.0115, 0.3099]], "relaxed_in": "r²SCAN+U+rVV10 (U = 1 eV on V)", "starting_structure": "a calculated one from the Alexandria database"}, "ground_state": {"method": "r²SCAN+U+rVV10", "program": "our DFT code", "energy_above_hull_meV_per_atom": 46, "band_gap_eV": 3.19, "magnetic_order_without_4f_moments": "ferromagnetic", "kind_of_order_is_decided_in_this_method": false}, "notes_on_the_results": {"notes": ["The valence top is in the majority spin, and the conduction bottom in the other.", "The remaining notes are on the crystal's structure and ground state.", "The magnetic order is undecided, since the lowest states are too close to rank with confidence."]}, "run_times": {"this_property": ["Our DFT code, HSE06 single point with band energies (9 atoms, 3×3×3 k-mesh, bands at 4 k-points, spin-polarised): 2.3 min on 16 vCPUs (Intel Xeon)."]}}